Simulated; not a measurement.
{"formula": "ZrZn2", "space_group": "Fd-3m", "property": "relaxed structure and ground state", "method": {"name": "BEEF-vdW", "program": "VASP 6.6.1", "in_general": "The crystal is relaxed with density functional theory in VASP, a plane-wave PAW code, using BEEF-vdW, a nonlocal van der Waals functional that was trained on molecules, solids and surfaces, with spin. DFT starts from a learned potential's guess (PET-MAD or PET-OMat) where that lies near the starting structure, and from the starting structure too where the guess goes far. A few collinear magnetic orders are tried wherever a moment survives, and the relaxation keeps the starting symmetry unless such an order lowers it. All this is at 0 K, for perfectly ordered crystals, without zero-point energy, spin–orbit coupling or a Hubbard U. VASP gives the energies, forces and stresses, and our own optimiser moves the atoms and the cell, with the stress corrected for the finite cutoff."}, "structure": {"origin_choice": 2, "cell": {"a": 7.431}, "sites": [["Zr", "8a", 0.125, 0.125, 0.125], ["Zn", "16d", 0.5, 0.5, 0.5]], "relaxed_in": "BEEF-vdW", "starting_structure": "a measured one from the Crystallography Open Database", "before_relaxation": {"space_group": "Fd-3m", "origin_choice": 2, "cell": {"a": 7.397}, "sites": [["Zr", "8a", 0.125, 0.125, 0.125], ["Zn", "16d", 0.5, 0.5, 0.5]]}}, "values": {"volume_Å3_per_atom": 17.1, "density_g_per_cm3": 7.19, "formation_energy_eV_per_atom": -0.288, "band_gap_eV": 0.0, "magnetic_order": "ferromagnetic", "net_spin_moment_μB_per_formula_unit": 0.91, "largest_atomic_spin_moment_μB": 0.57}, "measured": ["Measured at an unlisted temperature: a = 7.397 Å (Schreurs et al., Materials Research Bulletin 24, 1141, 1989; COD 1540924). The relaxed volume is 1.4% larger."], "notes_on_the_results": {"notes": ["Relaxed ZrZn₂: space group Fd-3m, 6 atoms in the primitive cell, 17.10 Å³ per atom, 7.19 g/cm³", "Neighbours: Zr has 12 Zn at 3.08 Å and 4 Zr at 3.22 Å. Zn has 6 Zn at 2.63 Å and 6 Zr at 3.08 Å [icosahedron].", "Formation energy: −0.288 eV per atom, from hcp Zr (space group P6_3/mmc) and hcp Zn (space group P6_3/mmc).", "Magnetism: ferromagnetic, with a net moment of 0.91 μB per formula unit (μ₀M = 0.206 T). The moments within atomic spheres, whose radii are about 0.4 of each atom's shortest bond and so grow with it, are Zr 0.57 μB.", "This is the lowest state found from seven collinear starts. On the structure relaxed from parallel spins, rougher runs with fewer k-points give the states these energies in meV per Zr, by the share of Zr–Zr pairs that are opposed: parallel, 0; 1/4 at 3.22 Å and 7/12 at 6.16 Å (0.4 μB on Zr), +26; 1/4 at 3.22 Å and 3/4 at 6.16 Å (0.4 μB on Zr), +30; half at 3.22 Å and half at 6.16 Å (0.3 μB on Zr), +43. With each relaxed and with the full k-points, the best other state of short period lies 29 meV per Zr higher. An order that turns over less often, as with two layers up and two down, or unevenly, as with one spin in four, lies closer to parallel spins, at +26 meV per Zr in the rougher runs, but isn't counted as the best other state. The list leaves out the state without moments, which lies at +52.", "Band gap (BEEF-vdW): none, so it is a metal. The density of states at the Fermi level, averaged over about 0.1 eV, is 0.61 per eV per atom. Its spin polarisation is 37%, in favour of the minority spin."]}, "run_times": {"this_calculation": ["VASP, BEEF-vdW single point, 10 runs: from 20 s (6 atoms, 6×6×6 k-mesh, light settings) to 4.0 min (12 atoms, 256 k-points, spin-polarised) on 16 vCPUs, summing to 14 min.", "VASP, BEEF-vdW single point (24 atoms, 108 k-points, spin-polarised, light settings): 4.0 min on 32 vCPUs (Intel Xeon).", "The learned potential PET-OMat, finite-difference Hessian to precondition DFT's relaxation, 2 runs: 10 s (12 atoms) and 13 s (6 atoms) on 4 vCPUs (AMD EPYC).", "VASP, BEEF-vdW relaxation, 2 runs (spin-polarised): 2.2 min (6 atoms, 6×6×6 k-mesh, 3 steps) and 6.3 min (12 atoms, 108 k-points, 4 steps) on 16 vCPUs.", "VASP, BEEF-vdW single point with band energies (6 atoms, 432 k-points, bands at 45 k-points, spin-polarised): 70 s on 16 vCPUs (Intel Xeon).", "Together these used 8.3 vCPU-hours."]}}